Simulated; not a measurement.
{"formula": "ScSeS", "space_group": "P2_1", "property": "electric field gradients and quadrupole couplings", "method": {"name": "r²SCAN", "program": "dft", "known_error": "In our tests on 74 crystals, 83 quadrupole couplings of various elements lay typically 10% from the measured ones, and within 25% four times in five, though small ones can be far off."}, "notes": ["The gradients are for atoms at rest. Vzz is the tensor's principal value of largest size. A coupling is the size of eQVzz/h, for the isotope's tabulated quadrupole moment Q (Stone, IAEA, INDC(NDS)-0833, 2021)."], "caution": "Some of these results are doubtful; see the notes after them.", "values": {"sites": {"Sc": {"Vzz_1e21_V_per_m2": 1.62, "asymmetry": 0.66, "Vzz_axis": "at 34° to its shortest bond (to S)", "isotope": "45Sc", "quadrupole_coupling_size_MHz": 8.62, "highest_NQR_line_MHz": 1.76}, "Se": {"Vzz_1e21_V_per_m2": 46.1, "asymmetry": 0.14}, "S": {"Vzz_1e21_V_per_m2": 0.74, "asymmetry": 0.55, "isotope": "33S", "quadrupole_coupling_size_MHz": 1.24, "highest_NQR_line_MHz": 0.653}}}, "structure": {"cell": {"a": 3.865, "b": 5.033, "c": 6.613, "beta": 103.1}, "sites": [["Sc", "2a", 0.2044, 0, 0.3141], ["Se", "2a", 0.423, 0.2972, 0.9784], ["S", "2a", 0.2063, 0.4998, 0.4304]], "relaxed_in": "r²SCAN", "starting_structure": "a calculated one from the Alexandria database"}, "ground_state": {"method": "r²SCAN", "program": "dft", "energy_above_hull_meV_per_atom": 119, "magnetic_order": "none"}, "notes_on_the_results": {"notes": ["At Se and S, a coarser mesh of k-points may change the gradient by up to a quarter, or by 0.04 × 10²¹ V/m² where it is small.", "The remaining notes are on the crystal's structure and ground state.", "The ground state's bands, in r²SCAN, touch or overlap only slightly, and that functional can close a real gap."]}, "run_times": {"this_property": ["r²SCAN single point with electric field gradients, 2 runs (6 atoms): 21 s (1,584 k-points) and 29 s (3,168 k-points) on 16 vCPUs (AMD EPYC)."]}}